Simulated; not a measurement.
{"formula": "FeNiP", "space_group": "I-4m2", "property": "relaxed structure and formation energy", "method": {"name": "r²SCAN", "program": "dft", "known_error": "On magnetic metals in our tests, it missed measured formation enthalpies by 0.08 eV per atom and volumes by 2% on average. Its competing phases and elements may have used any of our builds. Put on one zero, their energies agreed within 0.13 meV per atom in nine of ten, but about one magnetic run in fifty ended in another state."}, "notes": ["A learned potential took the relaxation's first steps, and DFT finished it. No distortion of lower symmetry was looked for, except any that an order of spins or orbitals brings, so the crystal may be unstable against one.", "The hull is built from a list of measured and predicted phases of these elements, in the same method. Most of those were relaxed by a learned potential and then loosely by DFT, which in a few left the potential's cell as it was.", "In our tests the cohesive energies of 22 transition metals missed by 0.4 eV per atom on average, and a compound carries its elements' errors in proportion.", "The states at the Fermi level are averaged over about 0.1 eV.", "The formation energy is relative to ferromagnetic bcc Fe, ferromagnetic fcc Ni and black P (measured enthalpies usually start from red P or else from white P, which lies higher).", "r²SCAN puts the magnetic metals Cr, Fe and Co too low in energy beside many of their compounds, so one that has been made can seem unstable, most of all where that element is among its competing phases. In our tests, the formation energies of CoSb, Co₂P, Zr₂Co, HfCo₂, FeGe, FeSi and Cr₃Si lay about 0.1 to 0.2 eV per atom above measured ones, but those of Pt's alloys with Cr or Fe (CrPt₃, FePt, FePt₃ and Fe₃Pt) lay about as far below.", "r²SCAN can give a metal moments that are too large, or that the real one lacks, and can choose the wrong order."], "caution": "Some of these results are doubtful; see the notes after them.", "values": {"formation_energy_eV_per_atom": -0.386, "energy_above_hull_meV_per_atom": 50, "cohesive_energy_eV_per_atom": 4.62, "band_gap_eV": 0.0, "states_at_fermi_level_per_eV_per_atom": 0.45, "unenhanced_sommerfeld_coefficient_mJ_per_K2_per_mol_of_atoms": 1.07, "density_g_per_cm3": 6.66, "volume_Å3_per_atom": 12.09, "magnetic_order": "antiferromagnetic", "kind_of_order_is_decided_in_this_method": true, "net_moment_μB_per_formula_unit": 0.0, "dimensions_of_bonding": 3, "is_polar": false, "nearest_neighbours_Å": {"Fe–P": 2.28, "Ni–P": 2.28}, "neighbours": {"Fe": "4 P at 2.28 Å and 6 Ni (4 at 2.59 and 2 at 2.71 Å) [FeP₄ tetrahedron]", "Ni": "4 P at 2.28 Å and 6 Fe (4 at 2.59 and 2 at 2.71 Å) [NiP₄ tetrahedron]", "P": "4 Fe at 2.28 Å and 4 Ni at 2.28 Å [PFe₄Ni₄ cube]"}, "shortest_distances_of_other_pairs_Å": {"Fe–Fe": 3.66, "Ni–Ni": 3.66}, "lowest_mixture_of_other_formulas": [{"formula": "Ni2P", "space_group": "Fm-3m", "share_of_atoms": 0.5, "formation_energy_eV_per_atom": -0.524, "structure_is_from": "Alexandria"}, {"formula": "Fe3P", "space_group": "I-4", "share_of_atoms": 0.333, "formation_energy_eV_per_atom": -0.264, "structure_is_from": "the Materials Project"}, {"formula": "FeP", "space_group": "Pnma", "share_of_atoms": 0.167, "formation_energy_eV_per_atom": -0.45, "structure_is_from": "the Materials Project"}], "energy_above_that_mixture_meV_per_atom": 39}, "structure": {"cell": {"a": 3.658, "c": 5.421}, "sites": [["Fe", "2a", 0, 0, 0], ["Ni", "2b", 0, 0, 0.5], ["P", "2c", 0, 0.5, 0.25]], "relaxed_in": "r²SCAN", "before_relaxation": {"source": "a calculated one from the Open Quantum Materials Database", "space_group": "F-43m", "cell": {"a": 5.181}, "sites": [["Fe", "4a", 0, 0, 0], ["Ni", "4b", 0.5, 0.5, 0.5], ["P", "4c", 0.25, 0.25, 0.25]]}}, "notes_on_the_results": {"notes": ["The crystal's relaxation began in space group F-43m with 3 atoms in the primitive cell, and didn't keep that symmetry.", "Through its 4 P, Fe shares edges with 6 Ni, and corners with 12 Fe (Fe–P–Fe 107 to 111°) and 4 Ni. Through its 4 P, Ni shares edges with 6 Fe, and corners with 4 Fe and 12 Ni (Ni–P–Ni 107 to 111°).", "The crystal lies 50 meV per atom above another structure of this formula, one built by analogy with a form of FeCoP, in space group Pnma. That structure has a formation energy of −0.436 eV per atom and 11.1 Å³ per atom, and is listed with 12 atoms in its primitive cell. On its own mesh of k-points, that structure's gap is zero in r²SCAN (a full calculation may find another magnetic order, and a gap that differs by about 1 eV).", "The Ni₂P in the mixture lies 33 meV per atom below a measured form, which is in space group P-62m (COD 1537576).", "Another structure of this formula, one from the Materials Project in space group P-62m, lies 39 meV per atom below the crystal."]}, "run_times": {"relaxation_and_ground_state": ["The learned potential PET-OMat, first guess at the structure, which DFT may not use (3 atoms): 7 s on 4 vCPUs (AMD EPYC).", "r²SCAN single point, 20 runs: from 4 s (3 atoms, 11×11×11 k-mesh, light settings) to 76 s (12 atoms, 432 k-points, spin-polarised, light settings) on 4 vCPUs (AMD EPYC), summing to 5.5 min.", "r²SCAN single point, 2 runs (12 atoms, 432 k-points, spin-polarised, light settings): 20 to 23 s each on 16 vCPUs (AMD EPYC).", "r²SCAN relaxation, 3 runs (spin-polarised): from 11 s (3 atoms, 10×10×10 k-mesh, 5 steps) to 24 s (6 atoms, 490 k-points, 7 steps) on 4 vCPUs (AMD EPYC), summing to 51 s.", "r²SCAN relaxation, 5 runs (spin-polarised): from 9 s (6 atoms, 490 k-points, 5 steps) to 44 s (12 atoms, 270 k-points, 8 steps) on 16 vCPUs (AMD EPYC), summing to 89 s.", "r²SCAN single point with band energies (6 atoms, 1,210 k-points, bands at 270 k-points, spin-polarised): 12 s on 16 vCPUs (AMD EPYC).", "Together these used 64 vCPU-minutes."]}}